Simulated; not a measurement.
{"material": "amorphous Si₅₁Al₃₈P₁₁ oxide", "nominal_atomic_percent": {"Al": 13.26, "O": 65.1, "P": 3.84, "Si": 17.8}, "how_its_cells_were_made": "The learned potential PET-MAD-S 1.6 cooled 6 melts of about 101 atoms (starting temperature 4100 to 4500 K) at 90 to 98 K/ps, with its pressure corrected to DFT's, to 45% of their starting temperature, and then to 300 K in a few ps. VASP, in r²SCAN+rVV10 without spin, then relaxed each glass's atoms and volume at 0 K. Springs kept the hot anions from pairing. So fast a quench leaves more disorder than a real glass has, and the composition may really crystallise or unmix.", "cell": "Number 4 of 6. One cell's values scatter about the glass's.", "atoms_in_the_cell": {"Al": 14, "O": 67, "P": 4, "Si": 18}, "structure": {"method": "A learned potential's quench, last relaxed in r²SCAN+rVV10 by our DFT code.", "cubic_cell_side_angstrom": 10.899, "positions_angstrom": {"Al": [[2.97, 5.85, 8.59], [9.98, 2.86, 8.54], [7.42, 1.49, 7.24], [6.21, 2.1, 4.68], [1.04, 2.0, 5.58], [5.11, 1.18, 9.61], [1.28, 9.63, 6.96], [3.33, 0.44, 4.01], [7.77, 9.61, 0.7], [10.25, 10.64, 9.78], [6.11, 10.57, 3.23], [8.04, 1.29, 10.27], [4.42, 3.42, 7.21], [7.64, 7.15, 7.11]], "O": [[3.55, 9.67, 3.61], [4.62, 8.08, 0.3], [7.86, 0.65, 1.1], [3.13, 4.38, 7.72], [4.79, 3.17, 5.37], [8.79, 0.53, 6.75], [6.63, 3.43, 3.43], [5.02, 0.98, 3.71], [4.9, 10.44, 10.09], [10.14, 8.96, 4.25], [0.62, 10.09, 10.77], [8.37, 3.03, 7.96], [4.69, 7.46, 4.27], [10.79, 10.36, 8.1], [1.18, 6.23, 9.01], [2.14, 7.38, 3.84], [0.44, 4.99, 0.25], [1.39, 5.1, 2.62], [2.0, 7.75, 0.39], [2.41, 9.49, 8.24], [7.54, 2.94, 10.73], [3.42, 5.17, 4.28], [10.14, 0.66, 2.51], [10.76, 2.31, 4.37], [10.42, 4.44, 8.95], [0.39, 8.23, 6.36], [0.57, 2.77, 1.77], [3.56, 5.86, 10.21], [7.86, 7.63, 8.71], [7.76, 7.89, 0.41], [8.59, 10.28, 10.16], [1.81, 0.93, 3.3], [3.03, 10.02, 1.06], [6.8, 1.15, 8.94], [2.35, 2.94, 5.05], [7.33, 5.52, 10.14], [8.04, 5.47, 6.76], [7.4, 6.89, 3.99], [8.78, 2.74, 2.36], [9.72, 7.11, 2.6], [6.04, 0.9, 6.19], [9.8, 1.52, 9.67], [5.38, 4.31, 0.76], [3.34, 0.56, 5.79], [3.81, 7.23, 7.91], [2.89, 8.73, 5.96], [8.89, 9.41, 2.15], [4.33, 1.63, 7.98], [8.78, 8.33, 6.28], [5.98, 3.98, 7.72], [0.53, 8.95, 2.13], [4.57, 1.99, 0.17], [7.5, 0.83, 3.63], [2.69, 3.74, 0.62], [6.53, 9.31, 4.28], [3.59, 6.29, 1.89], [6.22, 7.53, 6.27], [4.82, 9.84, 7.36], [0.65, 0.14, 5.92], [5.92, 9.93, 1.54], [8.86, 4.72, 3.74], [0.06, 2.1, 7.21], [7.7, 4.85, 1.64], [9.98, 6.58, 5.02], [7.4, 2.87, 5.84], [3.93, 3.13, 2.74], [9.81, 6.59, 10.11]], "P": [[7.91, 3.9, 2.82], [0.05, 5.6, 9.77], [10.06, 8.64, 2.69], [10.05, 8.03, 5.56]], "Si": [[4.57, 9.67, 0.54], [8.87, 6.33, 3.81], [0.43, 1.69, 2.99], [3.6, 3.58, 4.3], [3.63, 8.73, 7.5], [8.59, 1.11, 2.46], [1.31, 4.12, 1.33], [6.91, 4.33, 0.23], [3.34, 8.33, 4.42], [8.13, 6.94, 10.1], [4.18, 3.26, 1.08], [10.33, 0.55, 6.98], [3.46, 6.96, 0.42], [2.63, 6.0, 3.15], [7.43, 4.03, 7.02], [1.6, 9.26, 0.79], [6.21, 7.83, 4.72], [4.59, 0.44, 6.8]]}}, "density": {"method": "The volume that VASP's r²SCAN+rVV10 gave after the learned potential's quench.", "known_error": "It was 4% from the measured density (root mean square) in 45 oxide glasses and dense films.", "g_per_cm3": 2.67}, "thermal_conductivity": {"method": "Calculated by the harmonic theory of Allen and Feldman, in r²SCAN+rVV10 without spin, by our plane-wave PAW DFT code. That relaxed the cell's atoms again at its volume, to 0.003 eV/Å, and found its force constants by perturbation theory, at 500 eV and Γ. They were interpolated to 4×4×4 wavevectors, with the long-ranged forces of the Born charges. A mode's diffusivity sums its couplings to the others by the heat flux, and we gave that sum's delta function a Gaussian's standard deviation of 1.5 meV, which is four spacings of the lower half of the modes. The modes have Bose–Einstein statistics, and the structure is frozen at every temperature. Anharmonicity, the long free paths of sound waves, any electrons' heat and a film's interfaces are left out.", "known_error": "It usually reads low, and it failed its check on films. For about 55 bulk oxide glasses at room temperature, it gave a median 0.8 of the measured value, and 0.65 to 1.1 for eight in ten. About a quarter of those were measured as diffusivities, which we multiplied by our own heat capacities. For 19 oxide and nitride films the median was 0.8 too, but that range was 0.5 to 1.6, and it predicted the changes between one laboratory's films no better than assuming none. In–Zn and In–Ga–Zn oxides read 0.45 to 0.75, and no oxide of Hf or Zr could be checked. Other temperatures are nearly unchecked, and the cold values can be much lower still, as Si₃N₄'s was at 100 K.", "at_300_k_w_per_m_k": 1.0, "along_x_y_and_z_at_300_k_w_per_m_k": [0.99, 1.03, 0.99], "by_temperature_w_per_m_k": {"100 K": 0.467, "150 K": 0.673, "200 K": 0.819, "250 K": 0.924, "300 K": 1.0, "400 K": 1.11, "500 K": 1.17, "600 K": 1.21}}, "dielectric_response": {"method": "Perturbation theory in r²SCAN+rVV10 by our DFT code, on a shifted 2×2×2 mesh, with the ions' part from the harmonic modes at Γ. One soft mode can dominate that part in a cell.", "known_error": "These weren't themselves checked against measurements. In 356 oxide cells both constants were a median 2% above those of a method in VASP, whose static constant erred by about 25% against measured oxides. That one was 1.6 to 1.8 times too high for five of nine films with much La or Zr, and only 0.4 to 0.6 of the four highest measured constants, those of Nb₂O₅, SrTa₂O₆, LaLuO₃ and a bismuth borate.", "electronic_dielectric_constant": 2.45, "static_dielectric_constant": 5.59, "mean_born_charges_e": {"Al": 2.78, "O": -1.65, "P": 3.61, "Si": 3.19}}, "run_times": ["r²SCAN+rVV10 relaxation, perturbation theory with a field and Allen–Feldman sums in our DFT code (103 atoms): 400 s on 16 vCPUs (AMD EPYC)."]}